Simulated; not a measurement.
{"series": "A metal's adatom takes a ligand from the terrace and desorbs (the metal and its face: Ir on Ir(111); the element that it takes: F; its other ligands, which are O atoms: 0; the atoms of that element on the cell's terrace: 1)", "what_changes": "the atoms of that element that it already has", "about": "These values are gathered from the members' own records, and the series may have further members that aren't given here. A pair of members is compared in the methods that have both. The methods disagree on it if two put it in opposite orders, each by more than any stated margin, and it's otherwise too close to tell if one is within that margin. Signs are counted likewise. A percentage is null where the mean size is within the margin. Agreement between methods doesn't show that they're right.", "quantities": [{"quantity": "the barrier to the ligand's uptake, from the lowest earlier minimum, in eV", "methods_and_checks": ["Plane-wave PAW DFT on slabs in the DFT code, with no zero-point terms. A learned potential proposed the structures, r²SCAN+rVV10 converged them, and any other method is a single point on those. This sort of step hasn't been checked against measurements. In a related check of 14 measured bonds of H, O, Cl and I atoms to metals, r²SCAN+rVV10 overbound by a mean 12% (28% in the four with a halogen), where RPBE erred by 5%. RPBE has no dispersion term, so can put a state that dispersion binds, as it does a large adsorbed molecule, far too high. The methods' agreement is therefore also counted without it. Each member's path starts from just one arrangement. So a difference of several tenths of an eV, or as much as a barrier itself, may only reflect the side from which the ligand comes, or a missed path."], "members": [{"member": "0", "note": "Its own record lists a doubt. The barrier's saddle is that of the approach across the terrace, with the new bond's atoms still 3.6 Å apart. Its path ends 1.25 eV above the lowest adsorbed product found.", "r²SCAN+rVV10": 0.27, "rev-vdW-DF2": 0.29, "RPBE": 0.37}, {"member": "1", "note": "Its own record lists a doubt.", "r²SCAN+rVV10": 0.54, "rev-vdW-DF2": 0.49, "RPBE": 0.45}, {"member": "2", "note": "Its own record lists a doubt.", "r²SCAN+rVV10": 0.23, "rev-vdW-DF2": 0.24, "RPBE": 0.28}, {"member": "3", "note": "Its own record lists a doubt. The barrier counts from before a move of 2.7 Å to the path's start, whose own saddle wasn't located. ", "r²SCAN+rVV10": 0.78, "rev-vdW-DF2": 0.81, "RPBE": 0.84}, {"member": "4", "note": "Another ligand's bond also changes on the way, so the path isn't that of this uptake alone. It counts from a form of the surface 0.11 eV below the prepared one."}, {"member": "5", "note": "No path was found. In its adsorbed product the adatom has lifted clear of the terrace, so that product isn't like one in which it stays."}], "agreement": {"margin": 0.03, "all methods but RPBE": {"on_each_member's_sign": {"agree": 4, "disagree": 0}, "on_each_pair's_order": {"agree": 6, "disagree": 0}}, "all methods": {"on_each_member's_sign": {"agree": 4, "disagree": 0}, "on_each_pair's_order": {"agree": 6, "disagree": 0}}, "rev-vdW-DF2 against r²SCAN+rVV10": {"on_each_member's_sign": {"agree": 4, "disagree": 0}, "on_each_pair's_order": {"agree": 6, "disagree": 0}, "mean_difference": 0.0025, "mean_absolute_difference_as_percent_of_the_mean_size": 6.0, "mean_absolute_difference_in_changes_between_members_as_percent_of_their_mean_size": 13.0}, "RPBE against r²SCAN+rVV10": {"on_each_member's_sign": {"agree": 4, "disagree": 0}, "on_each_pair's_order": {"agree": 6, "disagree": 0}, "mean_difference": 0.03, "mean_absolute_difference_as_percent_of_the_mean_size": 16.5, "mean_absolute_difference_in_changes_between_members_as_percent_of_their_mean_size": 30.2}}}, {"quantity": "the reaction energy of the ligand's uptake, to the lowest adsorbed product found, in eV", "methods_and_checks": ["Plane-wave PAW DFT on slabs in the DFT code, with no zero-point terms. A learned potential proposed the structures, r²SCAN+rVV10 converged them, and any other method is a single point on those. This sort of step hasn't been checked against measurements. In a related check of 14 measured bonds of H, O, Cl and I atoms to metals, r²SCAN+rVV10 overbound by a mean 12% (28% in the four with a halogen), where RPBE erred by 5%. RPBE has no dispersion term, so can put a state that dispersion binds, as it does a large adsorbed molecule, far too high. The methods' agreement is therefore also counted without it."], "members": [{"member": "0", "note": "Its own record lists a doubt.", "r²SCAN+rVV10": -1.46, "rev-vdW-DF2": -1.42, "RPBE": -1.54}, {"member": "1", "note": "Its own record lists a doubt.", "r²SCAN+rVV10": 0.38, "rev-vdW-DF2": 0.32, "RPBE": 0.19}, {"member": "2", "note": "Its own record lists a doubt.", "r²SCAN+rVV10": -0.48, "rev-vdW-DF2": -0.31, "RPBE": -0.08}, {"member": "3", "note": "Its own record lists a doubt.", "r²SCAN+rVV10": 0.47, "rev-vdW-DF2": 0.52, "RPBE": 0.43}, {"member": "4", "note": "Its own record lists a doubt. It counts from a form of the surface 0.11 eV below the prepared one.", "r²SCAN+rVV10": 0.23, "rev-vdW-DF2": 0.26, "RPBE": 0.42}, {"member": "5", "note": "Its own record lists a doubt. In its adsorbed product the adatom has lifted clear of the terrace, so that product isn't like one in which it stays.", "r²SCAN+rVV10": 0.69, "rev-vdW-DF2": 0.56, "RPBE": 0.03}], "agreement": {"margin": 0.03, "all methods but RPBE": {"on_each_member's_sign": {"agree": 6, "disagree": 0}, "on_each_pair's_order": {"agree": 15, "disagree": 0}}, "all methods": {"on_each_member's_sign": {"agree": 5, "disagree": 0, "too_close_to_tell": 1}, "on_each_pair's_order": {"agree": 10, "disagree": 4, "too_close_to_tell": 1}}, "rev-vdW-DF2 against r²SCAN+rVV10": {"on_each_member's_sign": {"agree": 6, "disagree": 0}, "on_each_pair's_order": {"agree": 15, "disagree": 0}, "mean_difference": 0.0167, "mean_absolute_difference_as_percent_of_the_mean_size": 12.9, "mean_absolute_difference_in_changes_between_members_as_percent_of_their_mean_size": 13.4}, "RPBE against r²SCAN+rVV10": {"on_each_member's_sign": {"agree": 5, "disagree": 0, "too_close_to_tell": 1}, "on_each_pair's_order": {"agree": 10, "disagree": 4, "too_close_to_tell": 1}, "mean_difference": -0.0633, "mean_absolute_difference_as_percent_of_the_mean_size": 42.0, "mean_absolute_difference_in_changes_between_members_as_percent_of_their_mean_size": 47.1}}}, {"quantity": "the desorption energy of the lowest adsorbed product found, in eV", "methods_and_checks": ["Plane-wave PAW DFT on slabs in the DFT code, with no zero-point terms. A learned potential proposed the structures, r²SCAN+rVV10 converged them, and any other method is a single point on those. This sort of step hasn't been checked against measurements. In a related check of 14 measured bonds of H, O, Cl and I atoms to metals, r²SCAN+rVV10 overbound by a mean 12% (28% in the four with a halogen), where RPBE erred by 5%. RPBE has no dispersion term, so can put a state that dispersion binds, as it does a large adsorbed molecule, far too high. The methods' agreement is therefore also counted without it."], "members": [{"member": "0", "note": "Its own record lists a doubt.", "r²SCAN+rVV10": 6.2, "rev-vdW-DF2": 6.25, "RPBE": 5.26}, {"member": "1", "note": "Its own record lists a doubt.", "r²SCAN+rVV10": 3.94, "rev-vdW-DF2": 4.03, "RPBE": 3.03}, {"member": "2", "note": "Its own record lists a doubt.", "r²SCAN+rVV10": 4.32, "rev-vdW-DF2": 4.01, "RPBE": 2.73}, {"member": "3", "note": "Its own record lists a doubt.", "r²SCAN+rVV10": 2.79, "rev-vdW-DF2": 2.43, "RPBE": 1.14}, {"member": "4", "note": "Its own record lists a doubt.", "r²SCAN+rVV10": 4.09, "rev-vdW-DF2": 3.45, "RPBE": 1.91}, {"member": "5", "note": "Its own record lists a doubt. In its adsorbed product the adatom has lifted clear of the terrace, so that product isn't like one in which it stays.", "r²SCAN+rVV10": 2.72, "rev-vdW-DF2": 2.18, "RPBE": 1.03}], "agreement": {"margin": 0.03, "all methods but RPBE": {"on_each_member's_sign": {"agree": 6, "disagree": 0}, "on_each_pair's_order": {"agree": 13, "disagree": 1, "too_close_to_tell": 1}}, "all methods": {"on_each_member's_sign": {"agree": 6, "disagree": 0}, "on_each_pair's_order": {"agree": 13, "disagree": 2}}, "rev-vdW-DF2 against r²SCAN+rVV10": {"on_each_member's_sign": {"agree": 6, "disagree": 0}, "on_each_pair's_order": {"agree": 13, "disagree": 1, "too_close_to_tell": 1}, "mean_difference": -0.285, "mean_absolute_difference_as_percent_of_the_mean_size": 8.3, "mean_absolute_difference_in_changes_between_members_as_percent_of_their_mean_size": 24.7}, "RPBE against r²SCAN+rVV10": {"on_each_member's_sign": {"agree": 6, "disagree": 0}, "on_each_pair's_order": {"agree": 13, "disagree": 2}, "mean_difference": -1.49, "mean_absolute_difference_as_percent_of_the_mean_size": 37.2, "mean_absolute_difference_in_changes_between_members_as_percent_of_their_mean_size": 39.1}}}, {"quantity": "the reaction energy, to the product in the gas, in eV", "methods_and_checks": ["Plane-wave PAW DFT on slabs in the DFT code, with no zero-point terms. A learned potential proposed the structures, r²SCAN+rVV10 converged them, and any other method is a single point on those. This sort of step hasn't been checked against measurements. In a related check of 14 measured bonds of H, O, Cl and I atoms to metals, r²SCAN+rVV10 overbound by a mean 12% (28% in the four with a halogen), where RPBE erred by 5%. RPBE has no dispersion term, so can put a state that dispersion binds, as it does a large adsorbed molecule, far too high. The methods' agreement is therefore also counted without it."], "members": [{"member": "0", "note": "Its own record lists a doubt.", "r²SCAN+rVV10": 4.74, "rev-vdW-DF2": 4.82, "RPBE": 3.72}, {"member": "1", "note": "Its own record lists a doubt.", "r²SCAN+rVV10": 4.32, "rev-vdW-DF2": 4.36, "RPBE": 3.22}, {"member": "2", "note": "Its own record lists a doubt.", "r²SCAN+rVV10": 3.83, "rev-vdW-DF2": 3.71, "RPBE": 2.65}, {"member": "3", "note": "Its own record lists a doubt.", "r²SCAN+rVV10": 3.26, "rev-vdW-DF2": 2.96, "RPBE": 1.57}, {"member": "4", "note": "Its own record lists a doubt. It counts from a form of the surface 0.11 eV below the prepared one.", "r²SCAN+rVV10": 4.31, "rev-vdW-DF2": 3.71, "RPBE": 2.33}, {"member": "5", "note": "Its own record lists a doubt. In its adsorbed product the adatom has lifted clear of the terrace, so that product isn't like one in which it stays.", "r²SCAN+rVV10": 3.41, "rev-vdW-DF2": 2.74, "RPBE": 1.06}], "agreement": {"margin": 0.03, "all methods but RPBE": {"on_each_member's_sign": {"agree": 6, "disagree": 0}, "on_each_pair's_order": {"agree": 12, "disagree": 1, "too_close_to_tell": 2}}, "all methods": {"on_each_member's_sign": {"agree": 6, "disagree": 0}, "on_each_pair's_order": {"agree": 12, "disagree": 2, "too_close_to_tell": 1}}, "rev-vdW-DF2 against r²SCAN+rVV10": {"on_each_member's_sign": {"agree": 6, "disagree": 0}, "on_each_pair's_order": {"agree": 12, "disagree": 1, "too_close_to_tell": 2}, "mean_difference": -0.262, "mean_absolute_difference_as_percent_of_the_mean_size": 7.6, "mean_absolute_difference_in_changes_between_members_as_percent_of_their_mean_size": 55.1}, "RPBE against r²SCAN+rVV10": {"on_each_member's_sign": {"agree": 6, "disagree": 0}, "on_each_pair's_order": {"agree": 12, "disagree": 2, "too_close_to_tell": 1}, "mean_difference": -1.55, "mean_absolute_difference_as_percent_of_the_mean_size": 39.0, "mean_absolute_difference_in_changes_between_members_as_percent_of_their_mean_size": 92.4}}}]}